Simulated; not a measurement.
{"formula": "CaBr2·6H2O", "space_group": "P321", "property": "Pockels effect", "method": {"name": "r²SCAN perturbation theory for χ⁽²⁾, the Raman tensors and the Born charges, and r²SCAN+rVV10 finite displacements for the vibrations at Γ, in a clamped cell at 0 K and at low optical frequency", "program": "The DFT code, with our own scripts for combining those by Veithen, Gonze and Ghosez's formula", "known_error": "In our tests on ten bulk crystals with gaps over 1.5 eV in r²SCAN, a main entry was typically 16% from the measured one and 0.6 to 1.3 times it, but three or four times off against films of AlN and GaN, and other entries were rougher."}, "notes": ["r is in Voigt's notation, with x along a and z along c. Symmetry gives the entries that aren't listed, and all change sign in the inverted crystal.", "Each largest value is over all polarisations of the light and directions of the field. The field's sense, which isn't given, is the one that makes r positive, and its parts' signs follow that.", "A field E changes the refractive index n by −n³rE/2.", "The groups that contain hydrogen are held in one orientation here. In a real crystal such groups often turn or are disordered, which can average their share of the effect away.", "A direction in square brackets is a lattice vector's.", "The remaining notes are on the crystal's structure and ground state.", "The gap in r²SCAN+rVV10 is typically 20 to 30% too narrow, by our tests."], "structure": {"cell": {"a": 8.053, "c": 3.903}, "sites": [["Ca", "1a", 0, 0, 0], ["O", "3e", 0.3015, 0, 0], ["O", "3f", 0.7952, 0, 0.5], ["H", "6g", 0.0968, 0.4229, 0.0984], ["H", "6g", 0.1097, 0.7759, 0.5286], ["Br", "2d", "1/3", "2/3", 0.4447]], "relaxed_in": "r²SCAN+rVV10", "starting_structure": "a measured one from the Crystallography Open Database"}, "values": {"largest_r_pm_per_V": 1.14, "largest_n3r_pm_per_V": 4.71, "largest_n3r_over_the_permittivity_along_the_field_pm_per_V": 0.87, "of_the_largest_r": {"light_polarised": "at θ = 55° from z and φ = −30° from x", "field": "along [110]", "electrons_part_pm_per_V": 0.09, "ions_part_pm_per_V": 1.05, "clamped_permittivity_along_the_field": 5.42, "vibrations_that_give_most": [{"frequency_cm-1": 117, "part_pm_per_V": 1.39, "kinetic_energy": "37% on Ca, 36% on Br and 23% on O"}, {"frequency_cm-1": 200, "part_pm_per_V": -0.39, "kinetic_energy": "79% on O and 14% on H"}]}, "r_pm_per_V": {"r41": 0.79, "r11": -0.6}, "electrons_parts_pm_per_V": {"r41": 0.0, "r11": -0.14}, "ions_parts_pm_per_V": {"r41": 0.79, "r11": -0.46}, "refractive_indices_for_light_polarised": {"across c": 1.62, "along c": 1.574}}, "ground_state": {"method": "r²SCAN+rVV10", "program": "dft", "energy_above_hull_meV_per_atom": 0, "magnetic_order": "none"}, "notes_on_the_results": {"notes": ["The electrons' response keeps r²SCAN's own gap, which is about 4.6 eV on its k-mesh, though a mesh can miss the band edges. The cell is clamped, as above its acoustic resonances, so the part that a piezoelectric strain adds is left out.", "An assumed error of 0.06 eV/Å² in the force constants could change the largest r by about 0.17 pm/V.", "The product n³r is largest for about the same light and field as r.", "The ratio of n³r to the clamped permittivity along the field is largest for about the same light and field as r.", "The remaining notes are on the crystal's structure and ground state.", "Its volume ends 5% smaller than in the measured structure from which it began. The calculation leaves out thermal and zero-point expansion."]}, "run_times": {"this_property": ["r²SCAN DFPT Raman tensors and χ⁽²⁾ with their ground state (21 atoms, 16 k-points, 128-point k-mesh for the density and further k-points of its own for the field's response): 28 s on 16 vCPUs (AMD EPYC).", "r²SCAN+rVV10 finite-difference Γ-point phonons with their ground state (21 atoms, 45 k-points): 57 s on 16 vCPUs (AMD EPYC).", "r²SCAN DFPT permittivity and Born charges with their ground state (21 atoms, 45 k-points, further k-points of its own for the field's response): 13 s on 16 vCPUs (Intel Xeon).", "Together these used 26 vCPU-minutes."]}}